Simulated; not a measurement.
{"material": "amorphous Zr₀.₉Si₀.₁O₁.₂₂N₀.₅₂ on monolayer MoS₂", "family": "amorphous insulators on monolayer channels", "design": {"channel": "MoS2", "host": "Zr", "guest": "Si", "share": 0.1, "nitrogen": 0.3}, "what": "one periodic stack of amorphous Zr₀.₉Si₀.₁O₁.₂₂N₀.₅₂ and monolayer MoS₂, with two interfaces", "formula": "Mo12Zr36H8N22O51S24Si4", "method": "A stack is periodic, with one perfect trigonal prismatic sheet of 12 formula units between the two faces of a film of the insulator. The film was melted and quenched alone by the learned potential PET-MAD, with every mass set to 25 u, and four hydrogens on each face, which extra anions balance (two H₂O in an oxide). Restraints kept it within 21 Å, the anions apart, and each hydrogen on an anion near its face. That potential, with D3's dispersion, laid the sheet on the film and set the stack's height. Then r²SCAN+rVV10 relaxed its atoms for up to about eight steps at Γ, and r²SCAN at one other k-point lined up the sheet and the film's middle by the potentials at their atoms. The insulator's edges are medians over 6 cells of the glass alone, which PET-MAD quenched and r²SCAN relaxed. They are from PBE0 with 1/ε∞ of exact exchange, in one snapshot of PET-MAD's zero-point and 300 K vibrations. The sheet is cut from the 2H crystal, as r²SCAN+rVV10 relaxes that. Its edges are the free sheet's in HSE06, each moved as spin–orbit coupling moves r²SCAN's. The code is our DFT code, but for the crystal, the spin–orbit shifts and the glass's ε∞, which are VASP's.", "check_against_measurements": {"summary": "This method failed its check, against 20 barriers for holes by photoemission on MoS₂ and WS₂ of one or more layers. A change of insulator was 1.31 eV off (root mean square), where 0.5 was allowed and predicting no change gives 1.28. The values were 1.0 eV off, and the worst, one each of TiO₂ and ZnO, 2.5 eV. Three changes of channel on silica were 0.95 eV off, against 0.57. Six conduction edges by internal photoemission were from 0.4 eV too low to 1.4 eV too high. These figures are from before hydrogen was tethered to the anions in the melt. The channel's gap, which the barrier for electrons subtracts, is unchecked, as are the density, the permittivity and the bonds.", "properties": {}}, "caveats": ["The barriers rest on the dipoles of the film's faces, which the potential and the assumed amount of hydrogen set, and the standard errors leave that out. The potential feels no long-range field, and nothing keeps a film unpolarised. So a stack's barriers are for the film's middle, between faces whose own can differ by 2 eV. An insulator that is grown on a sheet may meet it quite differently, and its screening of the sheet's gap isn't included.", "A stack has a gap if r²SCAN gives it over 0.3 eV at its one k-point. The others are averaged in, and the mean is unsound if they are the majority.", "By our own rule, a cell is partly crystallised if its cations' strongest Bragg peak is over half a perfect crystal's. Glassy ones have 0.15 to 0.4 of it, and some lie between.", "The hybrid's gaps of these glasses can miss those of real films by about 2 eV either way. Silica's is 9.9 eV against a measured 8.9 (Afanas'ev and Stesmans, 2000).", "The quick quench leaves defects in some films, such as molecules of water, or silicon with under four anions."], "against_photoemission": "This very pair wasn't compared. In the check's ZrO₂ on monolayer MoS₂, the barrier for holes is 1.51 eV below one group's measured value. In the check's ZrO₂ on multilayer MoS₂, the barrier for holes is 0.23 eV above one group's measured value. Those two groups' measurements conflict by about 1.7 eV, once the calculated change with thickness is allowed for. Nitrogen moves the valence edge, and this design may miss by another amount.", "this_stack": {"electron_barrier_ev": 1.96, "hole_barrier_ev": 0.014, "r2scan_gap_at_one_k_point_ev": 1.193}, "mean_of_all_stacks": {"electron_barrier_ev": 1.735, "hole_barrier_ev": 0.237, "percent_with_a_gap": 100.0}, "partly_crystallised": false, "strongest_bragg_peak_of_the_cations": 0.392, "closest_pair_across_without_hydrogen": {"atoms": "S–O", "angstrom": 3.17}, "hydrogens_on_no_anion": 0, "oxygens_with_two_or_more_hydrogens": 0, "silicons_with_under_four_anions": 0, "quench_ps": 13.8, "structure_from_learned_potential": {"lattice_angstrom": [[11.0, 0.0, 0.0], [-5.5, 9.526, 0.0], [0.0, 0.0, 26.468]], "sites_fractional": [["Mo", 0.1696, 0.6752, 0.0574], ["S", 0.8347, 0.3418, 0.9981], ["S", 0.8362, 0.3417, 0.1156], ["Mo", 0.3357, 0.0078, 0.0572], ["S", 0.0028, 0.6748, 0.9986], ["S", 0.0027, 0.6748, 0.116], ["Mo", 0.1701, 0.1746, 0.0565], ["S", 0.8353, 0.8401, 0.9988], ["S", 0.8371, 0.8429, 0.1164], ["Mo", 0.3344, 0.5067, 0.0578], ["S", 0.0022, 0.1747, 0.9978], ["S", 0.0038, 0.1771, 0.1137], ["Mo", 0.5022, 0.8429, 0.058], ["S", 0.1705, 0.5096, 0.9984], ["S", 0.1676, 0.5077, 0.1159], ["Mo", 0.502, 0.3408, 0.0574], ["S", 0.1691, 0.007, 0.9983], ["S", 0.1693, 0.0087, 0.1156], ["Mo", 0.67, 0.6744, 0.0583], ["S", 0.3365, 0.3421, 0.9984], ["S", 0.3349, 0.3399, 0.1161], ["Mo", 0.8349, 0.0078, 0.0569], ["S", 0.5027, 0.6756, 0.0008], ["S", 0.5019, 0.6749, 0.1167], ["Mo", 0.6691, 0.175, 0.0571], ["S", 0.3364, 0.8415, 0.9988], ["S", 0.3352, 0.8421, 0.1164], ["Mo", 0.8358, 0.5078, 0.0573], ["S", 0.5021, 0.1746, 0.9985], ["S", 0.5023, 0.1746, 0.116], ["Mo", 0.0028, 0.8413, 0.0574], ["S", 0.669, 0.5082, 0.999], ["S", 0.6691, 0.5068, 0.1163], ["Mo", 0.0022, 0.3429, 0.0562], ["S", 0.6678, 0.0077, 0.9986], ["S", 0.6698, 0.0097, 0.1162], ["Zr", 0.1592, 0.0656, 0.3859], ["N", 0.8941, 0.355, 0.3797], ["N", 0.0485, 0.2205, 0.4196], ["Zr", 0.5013, 0.1863, 0.5925], ["Zr", 0.1296, 0.7038, 0.3559], ["N", 0.1294, 0.8312, 0.5158], ["O", 0.8401, 0.8281, 0.7284], ["O", 0.3579, 0.8195, 0.3388], ["N", 0.9111, 0.2524, 0.5485], ["N", 0.8862, 0.7999, 0.6016], ["N", 0.2029, 0.9056, 0.3921], ["Zr", 0.4217, 0.8219, 0.6011], ["O", 0.5898, 0.6874, 0.3156], ["Zr", 0.9337, 0.037, 0.2874], ["O", 0.3506, 0.9751, 0.5927], ["O", 0.8097, 0.5597, 0.6959], ["Zr", 0.98, 0.7402, 0.7485], ["Zr", 0.8618, 0.9662, 0.7783], ["Zr", 0.2601, 0.8155, 0.4642], ["O", 0.6527, 0.1733, 0.6393], ["N", 0.0862, 0.8483, 0.6856], ["Zr", 0.8518, 0.9951, 0.4126], ["O", 0.6591, 0.4804, 0.3419], ["Zr", 0.1306, 0.5377, 0.6393], ["Zr", 0.5668, 0.8684, 0.4646], ["O", 0.52, 0.6186, 0.888], ["Zr", 0.803, 0.5885, 0.6205], ["Zr", 0.9486, 0.3016, 0.4604], ["O", 0.2356, 0.7537, 0.6428], ["O", 0.599, 0.0937, 0.5421], ["Zr", 0.7811, 0.4554, 0.4036], ["Zr", 0.7289, 0.7903, 0.5498], ["O", 0.4891, 0.9167, 0.6715], ["O", 0.6335, 0.8842, 0.5871], ["O", 0.9238, 0.118, 0.2242], ["Zr", 0.4087, 0.6659, 0.3647], ["N", 0.8692, 0.1216, 0.34], ["Zr", 0.8909, 0.4342, 0.5462], ["N", 0.1344, 0.1786, 0.3161], ["O", 0.0693, 0.3377, 0.7711], ["Zr", 0.0863, 0.3274, 0.3546], ["Zr", 0.1176, 0.5389, 0.7753], ["O", 0.3481, 0.4512, 0.3661], ["Zr", 0.6031, 0.4714, 0.5168], ["O", 0.4627, 0.6252, 0.7732], ["Zr", 0.5963, 0.1796, 0.474], ["Zr", 0.4692, 0.3644, 0.3799], ["N", 0.9304, 0.5369, 0.7757], ["O", 0.7031, 0.8731, 0.8199], ["O", 0.497, 0.6537, 0.6701], ["O", 0.3806, 0.1003, 0.6927], ["O", 0.4527, 0.8739, 0.864], ["Si", 0.7673, 0.1771, 0.3692], ["O", 0.109, 0.4802, 0.4967], ["O", 0.7783, 0.9289, 0.4918], ["Zr", 0.4073, 0.4904, 0.6219], ["Zr", 0.4966, 0.7317, 0.8382], ["O", 0.2502, 0.6133, 0.8374], ["Zr", 0.7973, 0.695, 0.3301], ["N", 0.4605, 0.2365, 0.5162], ["Zr", 0.3023, 0.888, 0.7086], ["O", 0.3612, 0.1641, 0.3473], ["Si", 0.3155, 0.2478, 0.4978], ["N", 0.1412, 0.0647, 0.6208], ["Zr", 0.6176, 0.0937, 0.7177], ["Zr", 0.7482, 0.1029, 0.5935], ["Zr", 0.9678, 0.7718, 0.4645], ["O", 0.696, 0.2968, 0.735], ["N", 0.7939, 0.3883, 0.4759], ["O", 0.8336, 0.669, 0.4033], ["O", 0.3875, 0.8011, 0.522], ["O", 0.6241, 0.1082, 0.3362], ["O", 0.5503, 0.6877, 0.5051], ["N", 0.8998, 0.0909, 0.6361], ["O", 0.9974, 0.8892, 0.8072], ["O", 0.6076, 0.583, 0.5863], ["Zr", 0.3228, 0.5775, 0.5074], ["Zr", 0.4306, 0.0259, 0.3673], ["O", 0.3674, 0.4119, 0.7035], ["O", 0.0756, 0.1106, 0.7211], ["O", 0.0548, 0.653, 0.4283], ["N", 0.3166, 0.5985, 0.5874], ["O", 0.305, 0.2225, 0.4362], ["O", 0.1642, 0.1714, 0.5231], ["Si", 0.84, 0.4403, 0.7244], ["N", 0.9607, 0.4182, 0.6886], ["O", 0.007, 0.9619, 0.444], ["O", 0.5891, 0.2582, 0.4031], ["N", 0.4565, 0.9837, 0.4418], ["O", 0.633, 0.8333, 0.3994], ["Zr", 0.0705, 0.1991, 0.5854], ["O", 0.8407, 0.8228, 0.2609], ["O", 0.3775, 0.4171, 0.5155], ["N", 0.1611, 0.3501, 0.6392], ["Zr", 0.2677, 0.1904, 0.6794], ["N", 0.7481, 0.1146, 0.4336], ["N", 0.7038, 0.4031, 0.5757], ["O", 0.4155, 0.3034, 0.6198], ["O", 0.2565, 0.586, 0.7121], ["Si", 0.4006, 0.5713, 0.719], ["O", 0.8022, 0.0898, 0.7378], ["O", 0.1846, 0.5501, 0.3451], ["O", 0.584, 0.4687, 0.441], ["O", 0.7977, 0.6612, 0.5101], ["N", 0.9931, 0.6005, 0.5967], ["O", 0.177, 0.7634, 0.7653], ["O", 0.9256, 0.9129, 0.352], ["N", 0.359, 0.688, 0.4364], ["O", 0.4645, 0.9831, 0.7627], ["Zr", 0.998, 0.2498, 0.7029], ["Zr", 0.1269, 0.8485, 0.5971], ["Zr", 0.9562, 0.9407, 0.6623], ["O", 0.9646, 0.6691, 0.3153], ["H", 0.924, 0.1516, 0.1907], ["H", 0.2238, 0.217, 0.2953], ["H", 0.829, 0.7998, 0.2254], ["H", 0.6014, 0.7372, 0.2843], ["H", 0.2498, 0.691, 0.8546], ["H", 0.0507, 0.9053, 0.8377], ["H", 0.4539, 0.9393, 0.8392], ["H", 0.5248, 0.6089, 0.9238]]}, "structure_after_r2scan": {"lattice_angstrom": [[11.0, 0.0, 0.0], [-5.5, 9.526, 0.0], [0.0, 0.0, 26.468]], "sites_fractional": [["Mo", 0.2178, 0.7661, 0.0631], ["S", 0.8844, 0.4328, 0.004], ["S", 0.8847, 0.433, 0.122], ["Mo", 0.3844, 0.0994, 0.0631], ["S", 0.0511, 0.7658, 0.004], ["S", 0.0509, 0.766, 0.122], ["Mo", 0.2172, 0.2657, 0.0631], ["S", 0.8842, 0.9325, 0.0039], ["S", 0.8846, 0.9322, 0.1217], ["Mo", 0.3845, 0.5999, 0.0632], ["S", 0.0509, 0.2658, 0.0039], ["S", 0.0511, 0.2662, 0.122], ["Mo", 0.5506, 0.9327, 0.0633], ["S", 0.2182, 0.5997, 0.004], ["S", 0.2175, 0.5993, 0.1221], ["Mo", 0.5512, 0.4326, 0.0633], ["S", 0.2178, 0.0993, 0.0041], ["S", 0.2173, 0.099, 0.1221], ["Mo", 0.7175, 0.766, 0.063], ["S", 0.3844, 0.4325, 0.0046], ["S", 0.384, 0.4325, 0.1221], ["Mo", 0.8846, 0.0993, 0.063], ["S", 0.5511, 0.767, 0.0043], ["S", 0.5512, 0.7662, 0.1223], ["Mo", 0.7177, 0.2665, 0.063], ["S", 0.3845, 0.9328, 0.0041], ["S", 0.384, 0.9326, 0.1222], ["Mo", 0.8844, 0.5994, 0.063], ["S", 0.551, 0.2662, 0.0041], ["S", 0.5511, 0.2659, 0.1222], ["Mo", 0.0509, 0.9324, 0.0629], ["S", 0.7174, 0.5992, 0.0041], ["S", 0.7181, 0.5998, 0.1222], ["Mo", 0.0512, 0.4327, 0.0629], ["S", 0.7174, 0.0993, 0.0042], ["S", 0.7176, 0.0998, 0.1217], ["Zr", 0.1463, 0.0361, 0.3828], ["N", 0.8829, 0.328, 0.3764], ["N", 0.0428, 0.202, 0.4183], ["Zr", 0.4912, 0.1661, 0.5902], ["Zr", 0.1161, 0.6752, 0.3528], ["N", 0.1133, 0.7962, 0.5137], ["O", 0.825, 0.8003, 0.7261], ["O", 0.3452, 0.7915, 0.3368], ["N", 0.8992, 0.2296, 0.5461], ["N", 0.8746, 0.7722, 0.5994], ["N", 0.1901, 0.8776, 0.3898], ["Zr", 0.4102, 0.8029, 0.5978], ["O", 0.5755, 0.6604, 0.3136], ["Zr", 0.9195, 0.0084, 0.2859], ["O", 0.337, 0.9545, 0.5902], ["O", 0.8004, 0.5335, 0.6946], ["Zr", 0.9664, 0.7138, 0.7473], ["Zr", 0.8453, 0.9378, 0.776], ["Zr", 0.2466, 0.7854, 0.4613], ["O", 0.6397, 0.1479, 0.6371], ["N", 0.074, 0.8253, 0.6847], ["Zr", 0.8386, 0.9673, 0.4117], ["O", 0.6439, 0.4532, 0.3388], ["Zr", 0.1208, 0.5138, 0.6376], ["Zr", 0.5549, 0.8405, 0.4635], ["O", 0.4958, 0.6142, 0.8964], ["Zr", 0.7897, 0.5596, 0.6191], ["Zr", 0.9383, 0.2802, 0.4572], ["O", 0.2213, 0.7299, 0.6389], ["O", 0.5837, 0.063, 0.5395], ["Zr", 0.767, 0.4254, 0.3999], ["Zr", 0.7171, 0.7648, 0.5492], ["O", 0.475, 0.8907, 0.669], ["O", 0.6206, 0.8593, 0.5851], ["O", 0.8813, 0.0802, 0.2239], ["Zr", 0.3941, 0.637, 0.3629], ["N", 0.8585, 0.0925, 0.3395], ["Zr", 0.8827, 0.4132, 0.5429], ["N", 0.1213, 0.15, 0.3121], ["O", 0.0581, 0.3117, 0.7696], ["Zr", 0.0766, 0.3003, 0.3525], ["Zr", 0.1034, 0.5107, 0.7733], ["O", 0.3335, 0.422, 0.3625], ["Zr", 0.5898, 0.4496, 0.5129], ["O", 0.4425, 0.5885, 0.7764], ["Zr", 0.5845, 0.1527, 0.4719], ["Zr", 0.4545, 0.3352, 0.3773], ["N", 0.9177, 0.5102, 0.7752], ["O", 0.6856, 0.8447, 0.818], ["O", 0.4934, 0.6204, 0.674], ["O", 0.3672, 0.0726, 0.6929], ["O", 0.4355, 0.857, 0.8582], ["Si", 0.7566, 0.1496, 0.3672], ["O", 0.0967, 0.4567, 0.4968], ["O", 0.7664, 0.9034, 0.4908], ["Zr", 0.4003, 0.4674, 0.6231], ["Zr", 0.4791, 0.7103, 0.8382], ["O", 0.2346, 0.5898, 0.8365], ["Zr", 0.7825, 0.6657, 0.3281], ["N", 0.4504, 0.2131, 0.5139], ["Zr", 0.2861, 0.859, 0.7063], ["O", 0.3471, 0.1349, 0.3446], ["Si", 0.3028, 0.2195, 0.4953], ["N", 0.1256, 0.037, 0.6195], ["Zr", 0.6017, 0.0661, 0.7155], ["Zr", 0.7365, 0.0793, 0.5908], ["Zr", 0.9541, 0.7439, 0.4618], ["O", 0.6865, 0.2698, 0.733], ["N", 0.7818, 0.365, 0.4724], ["O", 0.8219, 0.6392, 0.401], ["O", 0.3738, 0.7733, 0.5194], ["O", 0.6136, 0.0802, 0.3343], ["O", 0.5387, 0.6587, 0.5039], ["N", 0.8876, 0.0656, 0.6333], ["O", 0.9827, 0.8646, 0.8053], ["O", 0.5956, 0.5567, 0.5849], ["Zr", 0.3106, 0.5508, 0.5065], ["Zr", 0.4204, 0.9994, 0.3652], ["O", 0.3461, 0.3775, 0.7048], ["O", 0.0584, 0.0829, 0.7197], ["O", 0.0464, 0.6262, 0.4255], ["N", 0.3122, 0.577, 0.5876], ["O", 0.2916, 0.1926, 0.4336], ["O", 0.1529, 0.1393, 0.5216], ["Si", 0.83, 0.4145, 0.7237], ["N", 0.9551, 0.3971, 0.6889], ["O", 0.9956, 0.9359, 0.4416], ["O", 0.5744, 0.2293, 0.4007], ["N", 0.4451, 0.9562, 0.4398], ["O", 0.6254, 0.8063, 0.399], ["Zr", 0.0597, 0.1734, 0.5831], ["O", 0.8287, 0.7932, 0.259], ["O", 0.3616, 0.3888, 0.5115], ["N", 0.1487, 0.3245, 0.6372], ["Zr", 0.2519, 0.16, 0.6791], ["N", 0.7374, 0.0891, 0.4318], ["N", 0.6913, 0.3783, 0.5722], ["O", 0.4022, 0.2763, 0.6199], ["O", 0.2493, 0.5629, 0.7108], ["Si", 0.3866, 0.5387, 0.7209], ["O", 0.7876, 0.0622, 0.7347], ["O", 0.1727, 0.5229, 0.3429], ["O", 0.5696, 0.443, 0.4374], ["O", 0.7849, 0.6375, 0.5073], ["N", 0.9788, 0.5716, 0.5967], ["O", 0.1621, 0.7357, 0.763], ["O", 0.9115, 0.8849, 0.3499], ["N", 0.3476, 0.6592, 0.4349], ["O", 0.45, 0.9519, 0.7608], ["Zr", 0.9847, 0.2238, 0.7014], ["Zr", 0.1138, 0.8241, 0.5939], ["Zr", 0.9391, 0.9126, 0.66], ["O", 0.9482, 0.6373, 0.3135], ["H", 0.8239, 0.1006, 0.202], ["H", 0.2126, 0.1912, 0.2923], ["H", 0.8056, 0.7635, 0.2244], ["H", 0.5858, 0.7132, 0.2832], ["H", 0.2284, 0.6656, 0.8527], ["H", 0.0489, 0.8926, 0.8326], ["H", 0.4356, 0.9149, 0.8301], ["H", 0.4515, 0.5448, 0.9224]]}, "definitions": "The barrier for holes is the channel's valence edge less the insulator's, and that for electrons is the insulator's conduction edge less the channel's. By our own rule, the glass's valence edge passes over one filled level for every 20 anions, which in oxides usually puts it 0.2 to 0.7 eV under the highest, and with nitrogen can put it further. Its conduction edge passes over up to as many empty levels that are spread over fewer than ten atoms.", "run_times": ["r²SCAN and HSE06 on the channel in our DFT code, 2 runs (3 to 12 atoms): 8 to 30 s each on 16 vCPUs (AMD EPYC, Intel Xeon).", "melt, quench and vibrations of the glass with PET-MAD, 6 runs (104 atoms): 946 to 2,155 s each on 4 vCPUs (AMD EPYC, Intel Xeon).", "r²SCAN relaxation of the glass in our DFT code, 6 runs (104 atoms): 159 to 1,494 s each on 16 vCPUs (AMD EPYC, Intel Xeon).", "levels of the glass in our DFT code, once with HSE06 and twice with dielectric-dependent PBE0, 6 runs (104 atoms): 212 to 431 s each on 16 vCPUs (AMD EPYC).", "melt and quench of the film with PET-MAD, 16 runs (121 atoms): 1,319 to 2,194 s each on 4 vCPUs (AMD EPYC, Intel Xeon).", "relaxation of the sheet on the film with PET-MAD and D3, 16 runs (157 atoms): 412 to 979 s each on 4 vCPUs (AMD EPYC).", "r²SCAN+rVV10 relaxation of the stack in our DFT code, 16 runs (157 atoms): 68 to 267 s each on 16 vCPUs (AMD EPYC, Intel Xeon)."]}